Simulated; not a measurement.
{"material": "amorphous SiO₂/largely crystalline HfO₂ with an oxide layer of 50% Eu and 50% Zr", "family": "dipole layers between amorphous silica and largely crystalline hafnia", "design": {"dopant": "Zr", "codopant": "Eu", "share": 50}, "added_cations_1e14_per_cm2": {"Eu": 3.63, "Zr": 3.63}, "method": "Learned potentials made this structure. NEP89 quenched the two films, and PET-MAD relaxed them, and then, with every mass set to 25 u, melted the middle of the stack at 5000 K, held it at 3200 K for 4.5 ps, cooled it to 1400 K in 9 ps and then to 100 K, and relaxed it. r²SCAN in VASP at 420 eV (PAW, Γ point, dipole correction) then relaxed it for up to 12 steps, towards 0.12 eV/Å. Atoms tagged 0 stayed where the potentials put them, and those tagged 2 moved as one body. A threshold shift is the vacuum step of a blank, which is the same stack with a layer of HfO₂, less this stack's. The learned potential is poor for open 4f shells, so it melted Y in place of Eu, and only the DFT relaxation tells the two apart. There Eu is trivalent, with its 4f electrons held in the core, so their levels are left out of the gap. Our DFT code has no PAW file of Eu, Gd or Yb with 4f in the core, so VASP calculated these cells. The undoped ones are our DFT code's.", "check_against_measurements": "This method missed its check: for six elements, differences between mean shifts were 0.32 V off, where 0.25 was allowed and predicting no change gives 0.44. That supports a large change's direction, and not its size. The other quantities are unchecked. No measured shift was compared for Eu. No measured shift was compared for Zr.", "limits": "There is no silicon channel, gate metal or fixed charge, and the layer was put at the interface by hand. The potentials have no explicit long-range electrostatics. PET-MAD's energies favour large dipoles more than r²SCAN's do, so it probably exaggerates differences between layers. The slab's free faces can set its gap. The melt's height is fixed by an assumed volume for each oxide, which the added thickness mostly repeats.", "note": "This is one small glass. Its step scatters from glass to glass by 0.6 to 1.2 V, depending on the layer, so only the mean of many is a prediction. A state's shares are of its weight inside VASP's PAW spheres, and another division would give other shares.", "zero_of_the_shifts": "The blank only adds HfO₂ to HfO₂, which should shift nothing, yet its vacuum step lies 0.26 ± 0.05 V from that of the stack with no layer, for an unknown cause. So the zero of these shifts is unsure by about that much, and those from the blank were mostly more negative than the measured ones.", "threshold_shift_of_all_cells_V": {"mean": -0.274, "standard_error": 0.07, "cells": 127, "mean_from_the_stack_with_no_layer": -0.013}, "r2SCAN": {"vacuum_step_hafnia_less_silica_eV": -0.001, "slab_gap_eV": 3.947, "highest_filled_state_shares": {"O": 0.93, "Si": 0.0, "Hf": 0.03, "Eu": 0.04, "Zr": 0.0}, "lowest_empty_state_shares": {"O": 0.37, "Si": 0.2, "Hf": 0.03, "Eu": 0.27, "Zr": 0.14}, "threshold_shift_V": -1.289, "largest_force_left_eV_per_angstrom": 0.193, "dopants": {"Eu": {"effective_coordination_number": 4.81, "oxygen_bond_angstrom": 2.286, "share_of_its_oxygens_on_Si": 0.19, "share_of_its_oxygens_on_Hf": 0.67}, "Zr": {"effective_coordination_number": 5.51, "oxygen_bond_angstrom": 2.101, "share_of_its_oxygens_on_Si": 0.38, "share_of_its_oxygens_on_Hf": 0.48}}, "Si_O_Si_bridges": 42, "oxygens_on_one_Si": 11, "O_O_bonds": 0}, "structure_from_the_learned_potentials": {"cell_angstrom": [10.5, 10.5, 29.0], "elements": "O O O Si O Si Si Si Si O O O Si O O Si O O Si O Si O O Si O Si O Si O Si O O O O O Si O O Si O Si O O O O O O Si O O O O O O O Si O Si Si Si Si O Si O O O O O Si O O O O Hf O Hf Hf O O O O O O O O O Hf Hf O O O Hf O Hf O O O O Hf O Hf O O O Hf O Hf Hf O O O O Hf Hf Hf O Hf Hf O Hf O O O Hf Hf Hf O O O Hf O Hf O O O O O O O O Hf O O O Eu O Zr O O O Zr Eu Eu O Zr O O O O O Eu O O O Zr O", "tags": "1010011110010111110000110000100011111101010100100001000111101011010101002212212212222111212111222221221121112122122111121111221212211121211112221111111111111111111111", "positions_angstrom": [[3.157, 5.464, 9.776], [8.64, 5.703, 7.414], [2.301, 9.819, 9.002], [5.654, 4.928, 6.605], [6.681, 10.021, 8.714], [6.292, 1.183, 8.972], [9.689, 6.531, 15.513], [3.266, 6.36, 11.152], [1.77, 4.887, 9.139], [6.353, 4.644, 8.051], [8.553, 8.902, 7.296], [1.375, 1.778, 12.478], [1.719, 0.686, 8.395], [9.655, 2.137, 11.112], [9.307, 7.143, 13.985], [9.102, 9.649, 11.58], [5.264, 1.567, 10.14], [0.113, 10.239, 11.687], [2.967, 1.622, 5.826], [2.766, 3.223, 5.515], [8.082, 9.222, 8.794], [2.188, 3.916, 7.884], [7.298, 7.87, 9.345], [0.56, 1.275, 11.209], [8.873, 7.211, 5.267], [7.969, 4.474, 8.261], [9.904, 9.843, 5.255], [2.728, 4.519, 6.469], [10.107, 6.021, 11.572], [0.227, 0.651, 5.796], [0.451, 7.987, 6.637], [4.494, 1.259, 5.333], [7.184, 2.771, 11.724], [8.738, 8.077, 11.68], [8.372, 4.217, 9.808], [3.05, 8.424, 9.132], [1.26, 1.439, 9.752], [5.895, 9.152, 11.29], [8.563, 2.838, 5.873], [8.548, 10.229, 16.606], [8.208, 5.837, 5.844], [7.722, 1.724, 9.419], [2.876, 1.287, 7.42], [4.834, 3.821, 11.701], [8.455, 3.114, 7.487], [5.592, 3.574, 5.739], [0.239, 4.122, 13.087], [9.53, 8.482, 6.083], [0.432, 0.506, 7.412], [6.58, 5.996, 5.796], [1.726, 0.815, 5.134], [2.734, 7.819, 10.594], [4.114, 5.325, 6.73], [0.811, 6.047, 8.423], [7.326, 1.817, 5.458], [8.961, 6.674, 12.445], [5.345, 1.394, 12.782], [5.51, 2.386, 11.565], [5.967, 8.675, 9.813], [1.43, 6.865, 7.171], [8.302, 2.75, 10.539], [1.761, 5.754, 6.02], [0.789, 4.955, 11.855], [0.981, 4.219, 10.389], [8.563, 4.352, 5.188], [4.695, 6.515, 11.865], [5.712, 1.647, 7.572], [4.659, 8.492, 8.972], [5.797, 2.002, 6.001], [7.51, 5.978, 12.499], [2.737, 7.598, 7.801], [9.898, 2.016, 5.492], [8.299, 3.144, 22.052], [9.773, 10.143, 23.437], [0.044, 4.878, 18.139], [9.775, 3.143, 23.437], [1.936, 8.393, 22.334], [1.473, 8.341, 19.992], [0.569, 4.891, 23.805], [3.049, 6.643, 22.049], [8.197, 3.24, 18.633], [5.77, 6.645, 21.856], [8.628, 1.394, 23.866], [3.377, 4.893, 23.864], [8.297, 6.646, 22.053], [7.113, 1.378, 20.191], [6.253, 3.26, 19.58], [1.749, 4.943, 16.786], [0.568, 8.394, 23.808], [6.625, 8.364, 16.275], [5.769, 10.143, 21.856], [1.781, 1.342, 16.874], [3.781, 0.985, 16.472], [5.789, 6.5, 19.762], [0.522, 3.142, 21.849], [5.817, 1.393, 23.812], [3.051, 3.143, 22.049], [8.628, 8.395, 23.866], [4.523, 3.142, 23.439], [5.997, 4.043, 17.725], [7.186, 1.394, 22.341], [3.376, 1.394, 23.862], [3.956, 9.413, 19.499], [6.364, 1.571, 16.065], [7.188, 4.894, 22.339], [1.84, 4.848, 20.232], [2.931, 8.355, 18.225], [0.61, 6.381, 19.569], [0.52, 10.142, 21.85], [6.898, 6.594, 17.962], [0.52, 6.644, 21.85], [8.629, 4.896, 23.865], [5.455, 10.178, 16.324], [7.184, 8.395, 22.342], [1.938, 4.892, 22.334], [1.959, 1.411, 20.238], [5.258, 6.824, 16.509], [0.713, 10.345, 19.566], [9.226, 6.898, 18.987], [4.52, 10.143, 23.44], [9.574, 7.94, 16.34], [3.7, 5.274, 16.209], [6.521, 10.19, 18.104], [8.484, 5.111, 18.076], [1.937, 1.394, 22.333], [9.773, 6.644, 23.437], [6.667, 8.373, 20.11], [5.817, 4.893, 23.81], [4.06, 8.542, 16.483], [4.52, 6.642, 23.44], [5.772, 3.142, 21.855], [5.561, 10.415, 19.832], [0.849, 0.604, 15.226], [6.063, 10.135, 14.428], [3.375, 8.393, 23.862], [2.673, 3.189, 17.813], [0.568, 1.394, 23.805], [9.318, 9.766, 19.148], [1.744, 9.951, 17.822], [0.214, 1.389, 18.207], [3.07, 3.196, 19.771], [3.048, 10.144, 22.05], [8.297, 10.144, 22.053], [5.816, 8.393, 23.815], [9.613, 9.848, 14.937], [8.242, 10.125, 12.879], [0.344, 2.409, 14.11], [0.677, 5.946, 15.446], [5.582, 6.595, 14.448], [8.925, 9.911, 9.948], [6.874, 1.6, 14.136], [4.737, 3.173, 16.33], [6.393, 8.415, 13.228], [8.962, 1.735, 14.358], [5.774, 5.103, 13.052], [5.978, 3.563, 14.351], [4.595, 4.543, 19.945], [2.168, 5.75, 12.19], [7.191, 5.046, 20.178], [1.791, 6.693, 17.964], [8.512, 1.172, 18.221], [1.35, 3.128, 15.7], [4.4, 6.902, 18.43], [4.674, 1.844, 19.469], [8.137, 8.493, 17.869], [8.628, 5.459, 16.088]]}, "structure_after_r2SCAN": {"cell_angstrom": [10.5, 10.5, 29.0], "elements": "O O O Si O Si Si Si Si O O O Si O O Si O O Si O Si O O Si O Si O Si O Si O O O O O Si O O Si O Si O O O O O O Si O O O O O O O Si O Si Si Si Si O Si O O O O O Si O O O O Hf O Hf Hf O O O O O O O O O Hf Hf O O O Hf O Hf O O O O Hf O Hf O O O Hf O Hf Hf O O O O Hf Hf Hf O Hf Hf O Hf O O O Hf Hf Hf O O O Hf O Hf O O O O O O O O Hf O O O Eu O Zr O O O Zr Eu Eu O Zr O O O O O Eu O O O Zr O", "tags": "1010011110010111110000110000100011111101010100100001000111101011010101002212212212222111212111222221221121112122122111121111221212211121211112221111111111111111111111", "positions_angstrom": [[3.198, 5.469, 9.709], [8.64, 5.703, 7.414], [2.317, 9.822, 8.993], [5.654, 4.928, 6.605], [6.681, 10.021, 8.714], [6.3, 1.172, 8.974], [9.948, 6.626, 15.402], [3.36, 6.352, 11.09], [1.79, 4.898, 9.129], [6.353, 4.644, 8.051], [8.553, 8.902, 7.296], [1.477, 1.954, 12.398], [1.719, 0.686, 8.395], [9.698, 2.171, 11.067], [9.484, 7.236, 13.903], [9.178, 9.793, 11.519], [5.281, 1.584, 10.141], [0.213, 10.328, 11.652], [2.967, 1.622, 5.826], [2.766, 3.223, 5.515], [8.082, 9.222, 8.794], [2.188, 3.916, 7.884], [7.325, 7.872, 9.39], [0.632, 1.377, 11.186], [8.873, 7.211, 5.267], [7.969, 4.474, 8.261], [9.904, 9.843, 5.255], [2.728, 4.519, 6.469], [10.351, 6.281, 11.477], [0.227, 0.651, 5.796], [0.451, 7.987, 6.637], [4.494, 1.259, 5.333], [7.221, 2.778, 11.701], [8.789, 8.236, 11.748], [8.392, 4.227, 9.797], [3.054, 8.418, 9.144], [1.304, 1.497, 9.716], [6.005, 9.197, 11.367], [8.563, 2.838, 5.873], [8.81, 10.299, 16.378], [8.208, 5.837, 5.844], [7.735, 1.725, 9.406], [2.876, 1.287, 7.42], [4.917, 3.916, 11.604], [8.455, 3.114, 7.487], [5.592, 3.574, 5.739], [0.189, 4.29, 13.018], [9.53, 8.482, 6.083], [0.432, 0.506, 7.412], [6.58, 5.996, 5.796], [1.726, 0.815, 5.134], [2.693, 7.783, 10.58], [4.114, 5.325, 6.73], [0.811, 6.047, 8.423], [7.326, 1.817, 5.458], [9.13, 6.777, 12.363], [5.347, 1.542, 12.816], [5.513, 2.443, 11.544], [5.982, 8.634, 9.927], [1.43, 6.865, 7.171], [8.331, 2.753, 10.514], [1.761, 5.754, 6.02], [0.878, 5.068, 11.823], [1.007, 4.26, 10.39], [8.563, 4.352, 5.188], [4.839, 6.568, 11.657], [5.712, 1.647, 7.572], [4.676, 8.455, 9.072], [5.797, 2.002, 6.001], [7.738, 5.979, 12.38], [2.737, 7.598, 7.801], [9.898, 2.016, 5.492], [8.61, 3.37, 21.853], [10.084, 10.369, 23.238], [0.302, 5.086, 18.014], [10.085, 3.37, 23.238], [2.246, 8.619, 22.135], [1.78, 8.562, 19.818], [0.879, 5.118, 23.606], [3.359, 6.869, 21.85], [8.518, 3.454, 18.559], [6.08, 6.871, 21.656], [8.938, 1.621, 23.666], [3.687, 5.12, 23.664], [8.608, 6.873, 21.854], [7.394, 1.572, 19.996], [6.573, 3.476, 19.436], [1.992, 5.126, 16.688], [0.879, 8.62, 23.608], [6.831, 8.48, 15.896], [6.079, 10.37, 21.657], [2.066, 1.541, 16.748], [4.05, 1.152, 16.356], [6.072, 6.722, 19.592], [0.833, 3.369, 21.65], [6.127, 1.619, 23.613], [3.361, 3.37, 21.85], [8.939, 8.622, 23.667], [4.833, 3.368, 23.24], [6.421, 4.368, 17.574], [7.496, 1.621, 22.142], [3.686, 1.62, 23.663], [4.254, 9.695, 19.262], [6.693, 1.717, 16.001], [7.498, 5.12, 22.14], [2.164, 5.068, 20.035], [3.188, 8.566, 18.081], [0.887, 6.582, 19.401], [0.83, 10.368, 21.651], [7.162, 6.872, 17.8], [0.831, 6.87, 21.651], [8.94, 5.122, 23.666], [5.674, 10.349, 16.206], [7.494, 8.621, 22.143], [2.248, 5.118, 22.135], [2.286, 1.624, 20.044], [5.48, 6.99, 16.38], [0.989, 10.563, 19.399], [9.504, 7.098, 18.848], [4.83, 10.369, 23.241], [9.871, 8.035, 16.227], [3.943, 5.469, 16.137], [6.819, 10.263, 17.916], [8.701, 5.314, 17.974], [2.247, 1.62, 22.134], [10.084, 6.87, 23.238], [6.949, 8.6, 19.954], [6.128, 5.119, 23.61], [4.304, 8.709, 16.338], [4.831, 6.868, 23.24], [6.082, 3.369, 21.656], [5.888, 10.599, 19.643], [1.128, 0.808, 15.112], [6.2, 10.382, 14.328], [3.686, 8.62, 23.662], [2.93, 3.382, 17.666], [0.878, 1.62, 23.606], [9.614, 9.954, 18.94], [2.012, 10.152, 17.663], [0.498, 1.589, 18.058], [3.378, 3.408, 19.608], [3.358, 10.37, 21.851], [8.607, 10.371, 21.854], [6.126, 8.62, 23.615], [9.976, 9.926, 14.742], [8.335, 10.403, 12.76], [0.508, 2.605, 14.075], [0.942, 6.06, 15.284], [5.708, 6.631, 14.316], [9.01, 9.926, 9.877], [7.071, 1.74, 14.004], [5.037, 3.363, 16.271], [6.683, 8.52, 13.394], [9.17, 1.892, 14.309], [5.946, 5.199, 12.9], [6.199, 3.694, 14.222], [4.91, 4.752, 19.75], [2.337, 5.694, 12.178], [7.489, 5.292, 19.996], [2.045, 6.907, 17.797], [8.761, 1.388, 17.928], [1.573, 3.325, 15.609], [4.66, 7.129, 18.301], [5.014, 2.099, 19.183], [8.45, 8.672, 17.726], [8.888, 5.558, 15.977]]}, "run_times": ["melt and quench of 2 cells with the learned potential PET-MAD, 64 runs (166 atoms): 3,130 to 5,239 s each on 4 vCPUs (AMD EPYC, Intel Xeon).", "r²SCAN relaxation in VASP, 128 runs (166 atoms): 823 to 12,157 s each on 16 vCPUs (AMD EPYC, Intel Xeon).", "HSE06 single point in VASP, 4 runs (166 atoms): 1,653 to 2,322 s each on 16 vCPUs (AMD EPYC, Intel Xeon)."]}